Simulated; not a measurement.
{"formula": "BaTlBi", "space_group": "P3m1", "property": "orbital make-up of the electronic states", "method": {"name": "r²SCAN+rVV10, with Löwdin's projections of the states", "program": "our DFT code", "known_error": "In our tests on 61 crystals, our DFT code and VASP agreed within 0.05 eV on a centre and 1 point on a share nine times in ten, but another choice of orbitals often changes a share by 10 to 60% of itself, and typically moves a centre by 0.1 eV, or by 0.3 for an early metal's d and 0.7 for a metal's p."}, "notes": ["Our DFT code projects the states on free atoms' orbitals, made orthogonal by Löwdin's method, and our own script averages over energy, so counts and shares are approximate.", "A shell's centre is the mean energy of the middle 80% of its filled states, over all its element's atoms, and its marks are the means around their 10% and 90% points. Its count includes its share of the bonds, so a formally empty shell has one too.", "Energies are from the valence-band top, and states are counted down to −17 eV. A shell may have gaps between its marks, so its centre is a mean and needn't be a level. Weight in a distant band can pull a mark far out, and the centre too.", "The shares of the highest filled and the lowest empty state are means over any states that are degenerate with them. Those within 0.3 eV can differ, since a flatter band nearby can outweigh that state.", "The rest of the states lies in shells that aren't named, such as most elements' outer s, or in no orbital, as between the atoms. Most metals' empty p shells aren't projected on, so their neighbours' counts and shares take in part of that weight.", "The empty d shell of Ba is projected on for the shares, and not for the counts.", "The d shell of Ba is wide enough to take in part of the neighbours' states, so its weight in the filled states can be too high.", "These states are calculated without spin–orbit coupling, which would split Ba 5p, Bi 6p and Tl 6p, and could mix or swap the make-up of the band edges.", "The remaining notes are on the crystal's structure and ground state.", "The ground state's two gaps alone don't show whether spin–orbit coupling has inverted the bands.", "Without spin–orbit coupling, the gap in r²SCAN+rVV10 of a compound of Pb, Bi or Po can be far wider than the real one, as it is in PbTe and Bi₂Te₃.", "With spin–orbit coupling a gap in r²SCAN+rVV10 is usually too narrow, unless the bands are inverted, so it needn't be nearer the real one than the gap without."], "values": {"filled_shells": {"Ba 5p": {"electrons_per_atom": 5.9, "centre_eV": -13.96, "lower_mark_eV": -14.1, "upper_mark_eV": -13.5}, "Tl 6s": {"electrons_per_atom": 1.7, "centre_eV": -6.05, "lower_mark_eV": -7.9, "upper_mark_eV": -2.4}, "Tl 6p": {"electrons_per_atom": 2.0, "centre_eV": null, "lower_mark_eV": null, "upper_mark_eV": -0.7}, "Bi 6s": {"electrons_per_atom": 1.7, "centre_eV": -10.39, "lower_mark_eV": -11.8, "upper_mark_eV": -8.2}, "Bi 6p": {"electrons_per_atom": 3.9, "centre_eV": -1.68, "lower_mark_eV": -4.7, "upper_mark_eV": -0.5}}, "shares_within_0.3_eV_of_the_valence_band_top_percent": {"Bi 6p": 58, "Ba 5d": 18, "Tl 6s": 10, "Tl 6p": 9, "Bi 6s": 1, "the rest": 5}, "shares_within_0.3_eV_of_the_conduction_band_bottom_percent": {"Tl 6p": 42, "Ba 5d": 33, "Bi 6p": 9, "Bi 6s": 7, "Tl 6s": 3, "the rest": 5}, "shares_of_the_highest_filled_state_percent": {"Bi 6p": 63, "Tl 6s": 14, "Ba 5d": 12, "Tl 6p": 4, "Bi 6s": 1, "the rest": 7}, "shares_of_the_lowest_empty_state_percent": {"Tl 6p": 45, "Ba 5d": 38, "Bi 6s": 7, "Bi 6p": 4, "Tl 6s": 1, "the rest": 4}}, "structure": {"cell": {"a": 5.002, "c": 5.181}, "sites": [["Ba", "1a", 0, 0, 0], ["Tl", "1b", "1/3", "2/3", 0.3619], ["Bi", "1c", "2/3", "1/3", 0.6076]], "relaxed_in": "r²SCAN+rVV10", "starting_structure": "a calculated one from the Open Quantum Materials Database"}, "ground_state": {"method": "r²SCAN+rVV10", "program": "our DFT code", "energy_above_hull_meV_per_atom": 0, "magnetic_order": "none"}, "notes_on_the_results": {"notes": ["Part of Tl 6p lies far down, among the s bands, which pull its lower mark down to −10.3 eV, and can pull its centre too, which comes out at −2.35 eV, so neither is given as a value.", "The highest energy at which Ba 5p holds most of the states is −13.85 eV, and the next band begins 1.70 eV above that."]}, "run_times": {"this_property": ["Our DFT code, r²SCAN+rVV10 single point with density of states, 2 runs (3 atoms, 294 k-points, 1,859-point k-mesh for the density of states): 20 to 47 s each on 4 vCPUs.", "Of these, the runs added for the analysis of the shells (methods run: r²SCAN+rVV10) used 3.1 vCPU-minutes.", "Of these, the runs added for the analysis of the band edges (methods run: r²SCAN+rVV10) used 80 vCPU-seconds.", "A calculation may also rest on runs that weren't added for it."]}}